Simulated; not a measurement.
{"conductor": "RhAl (CsCl type)", "space_group": "Pm-3m (221)", "shape": "a free-standing (100) film with both faces ending in Al", "atoms_in_the_bare_cut's_repeat": "Al7Rh6", "nominal_thickness_nm_at_r²SCAN's_lattice": 1.94, "series": ["The (100) films of RhAl (CsCl type) with both faces ending in Al", "Conductors' bare films of about 1.8 nm in thickness"], "about": "The ballistic conductance counts the channels that are open along the current, with the atoms at rest. It's the most that this perfect periodic structure could pass, with ideal contacts, and isn't a resistivity: a real line conducts far less once it's longer than a mean free path, and roughness can scatter its surface's states most.", "method": "Plane-wave PAW DFT in VASP, in r²SCAN, PBEsol and RPBE, at 450 eV, with the datasets Al and Rh_pv, about 15 Å of vacuum and no dipole correction. The structure is r²SCAN's, and in PBEsol and RPBE it's scaled evenly to that method's own bulk volume, without being relaxed again. The self-consistent run, which gives the work function, has a Gaussian smearing of 0.06 eV, and k-points that span 60 Å or more. In its fixed potential we took the bands and their slopes at 442 k-points in r²SCAN, on a mesh that is 2 times as fine near the Fermi level. Our own script then continued each level linearly across its cell of that mesh, found the chemical potential at 300 K, and averaged the number of open channels over the electrons' energies. The bulk's values are calculated likewise, along the same direction. The nominal thickness is that of a layer that holds the conductor's atoms at the bulk's mean volume for an atom. The excess energy is at 0 K, over as much of the bulk crystal as its atoms make, with the rest as Al metal. That is a lower bound, as the conductor may form a richer compound before it can stand beside that element. 1 fΩ m² is 10⁻¹⁵ Ω m², and one quantum is 77.5 µS.", "structure_found_by": "It's a flat cut through the crystal. It keeps r²SCAN's bulk lattice along its plane, in the shortest repeat. PBEsol relaxed all its atoms, both as cut and from a shaken start with no symmetry. The shaken one ended no lower, to within 6 meV, so r²SCAN then relaxed the other. Longer repeats and other packings weren't searched, so it needn't be the lowest form, and a real film might reconstruct or break up. r²SCAN's relaxation has 0.1 eV of smearing, and k-points that span 40 Å or more. With those it also tried a start with parallel moments and one with mixed signs. The cell is 0.077 eV lower with moments, so it was relaxed again with them, and the other methods start from those. Each method's final run also started from larger moments, whose state is taken, with no further relaxation, if it's over 3 meV lower. Another magnetic order may be lower still.", "tests": "Our sums gave free electrons' exact conductance within 1% in one, two and three dimensions, but they can miscount at a node or a small gap, usually upwards, unless the mesh there is very fine. Several metals' bulk conductances are within about 1% of those that a second code, our DFT code, gave by another method, and CoSi's and CuAl2's within 3%. A finer mesh moved most tested bulks' by at most about 1%. In seven films, of Cu, Ru, Mo, NiAl, MoP, CoSi and NbAs, a cutoff of 600 eV, 5 Å more vacuum, denser k-points or a finer mesh for the bands moved r²SCAN's conductance by at most 1.1%, its excess energy by 0.4% and its work function by 0.03 eV (0.7%). ", "lab_check": "The conductance hasn't been checked against measurements. The work functions missed our check, on 24 clean faces of ten elements, in films of 1.5 nm or more, against Derry, Kern and Worth's recommended values (as arXiv:1902.07811 quotes them). On average r²SCAN's were 0.28 eV (5.9%) off, PBEsol's 0.20 eV (4.2%) and RPBE's 0.41 eV (8.7%), mostly too low, where our mark was 5%. Their changes between faces were 38 to 43% off, against a mark of 35%, though about 89% had the right sign.", "doubts": ["Some of these results are doubtful; see the notes after them."], "results": {"r²SCAN": {"ballistic_conductance_along": {"[010]": {"in_quanta_of_2e2_over_h_per_nm_of_width": 14.2, "per_area_of_the_cross_section_per_fOhm_m2": 0.567, "the_bulk's_per_fOhm_m2": 0.469, "over_the_bulk's": 1.21, "quanta_with_the_chemical_potential_shifted_by_eV": {"-0.2": 12.6, "-0.1": 13.4, "+0.1": 15.0, "+0.2": 16.2}, "percent_in_the_up_spin": 65, "conductivity_over_the_bulk's_if_all_states_had_one_lifetime": 1.02}, "[011]": {"in_quanta_of_2e2_over_h_per_nm_of_width": 13.1, "per_area_of_the_cross_section_per_fOhm_m2": 0.523, "the_bulk's_per_fOhm_m2": 0.412, "over_the_bulk's": 1.27, "quanta_with_the_chemical_potential_shifted_by_eV": {"-0.2": 11.6, "-0.1": 12.3, "+0.1": 13.9, "+0.2": 15.0}, "percent_in_the_up_spin": 66, "conductivity_over_the_bulk's_if_all_states_had_one_lifetime": 1.02}}, "density_of_states_at_the_chemical_potential_per_eV_and_atom_of_the_conductor": 0.322, "the_bulk's_density_of_states": 0.217, "work_function_eV": 4.07, "excess_energy_eV_per_atom": 0.143, "excess_energy_per_nominal_surface_J_m2": 1.68, "moments_in_the_atoms'_spheres_muB": {"least": 0.0, "most": 0.28, "sum": 0.96}}, "PBEsol": {"lengths_scaled_by": 0.9982, "ballistic_conductance_along": {"[010]": {"in_quanta_of_2e2_over_h_per_nm_of_width": 16.5, "per_area_of_the_cross_section_per_fOhm_m2": 0.663, "the_bulk's_per_fOhm_m2": 0.482, "over_the_bulk's": 1.37, "quanta_with_the_chemical_potential_shifted_by_eV": {"-0.2": 12.3, "-0.1": 14.6, "+0.1": 17.6, "+0.2": 19.2}, "percent_in_the_up_spin": 57, "conductivity_over_the_bulk's_if_all_states_had_one_lifetime": 0.979}, "[011]": {"in_quanta_of_2e2_over_h_per_nm_of_width": 14.8, "per_area_of_the_cross_section_per_fOhm_m2": 0.592, "the_bulk's_per_fOhm_m2": 0.423, "over_the_bulk's": 1.4, "quanta_with_the_chemical_potential_shifted_by_eV": {"-0.2": 10.6, "-0.1": 12.9, "+0.1": 16.3, "+0.2": 18.4}, "percent_in_the_up_spin": 58, "conductivity_over_the_bulk's_if_all_states_had_one_lifetime": 0.979}}, "density_of_states_at_the_chemical_potential_per_eV_and_atom_of_the_conductor": 0.56, "the_bulk's_density_of_states": 0.233, "work_function_eV": 4.09, "excess_energy_eV_per_atom": 0.15, "excess_energy_per_nominal_surface_J_m2": 1.77, "moments_in_the_atoms'_spheres_muB": {"least": 0.0, "most": 0.12, "sum": 0.42}}, "RPBE": {"lengths_scaled_by": 1.0138, "ballistic_conductance_along": {"[010]": {"in_quanta_of_2e2_over_h_per_nm_of_width": 15.5, "per_area_of_the_cross_section_per_fOhm_m2": 0.61, "the_bulk's_per_fOhm_m2": 0.479, "over_the_bulk's": 1.27, "quanta_with_the_chemical_potential_shifted_by_eV": {"-0.2": 12.8, "-0.1": 14.0, "+0.1": 17.0, "+0.2": 18.3}, "percent_in_the_up_spin": 60, "conductivity_over_the_bulk's_if_all_states_had_one_lifetime": 0.982}, "[011]": {"in_quanta_of_2e2_over_h_per_nm_of_width": 13.9, "per_area_of_the_cross_section_per_fOhm_m2": 0.55, "the_bulk's_per_fOhm_m2": 0.42, "over_the_bulk's": 1.31, "quanta_with_the_chemical_potential_shifted_by_eV": {"-0.2": 11.2, "-0.1": 12.4, "+0.1": 15.5, "+0.2": 17.5}, "percent_in_the_up_spin": 62, "conductivity_over_the_bulk's_if_all_states_had_one_lifetime": 0.982}}, "density_of_states_at_the_chemical_potential_per_eV_and_atom_of_the_conductor": 0.48, "the_bulk's_density_of_states": 0.254, "work_function_eV": 3.89, "excess_energy_eV_per_atom": 0.131, "excess_energy_per_nominal_surface_J_m2": 1.5, "moments_in_the_atoms'_spheres_muB": {"least": 0.0, "most": 0.21, "sum": 0.7}}, "PBEsol+SOC": {"no_result": "It's magnetic in PBEsol, and we added spin–orbit coupling only where there are no moments."}}, "agreement_on_the_conductance_per_area": {"[010]": {"range_across_methods_as_percent_of_their_mean": 16, "it_is": "above the bulk's in every method"}, "[011]": {"range_across_methods_as_percent_of_their_mean": 12, "it_is": "above the bulk's in every method"}}, "inside_the_film": {"about": "In r²SCAN. The shares of the conductance along [010] weigh each state by its projections on the atoms' spheres, which favour d orbitals.", "layers": 13, "spacings_of_the_top_layers_in_the_bulk_and_here_A": [[1.489, 1.421], [1.489, 1.543], [1.489, 1.497]], "percent_of_the_conductance_by_layer_from_the_top": [["Al", 4.4], ["Rh", 20.1], ["Al", 1.1], ["Rh", 11.6], ["Al", 1.0], ["Rh", 11.3], ["Al", 0.9], ["Rh", 11.3], ["Al", 1.0], ["Rh", 11.6], ["Al", 1.1], ["Rh", 20.1], ["Al", 4.4]]}, "structure_in_r²SCAN": {"repeat_A": [[2.9774, 0.0, 0.0], [0.0, 2.9774, 0.0]], "currents'_directions": {"[010]": [1.0, 0.0, 0.0], "[011]": [0.707, 0.707, 0.0]}, "atoms_A": [["Al", 1.489, 1.489, 7.517], ["Rh", 2.977, 2.977, 8.938], ["Al", 1.489, 1.489, 10.481], ["Rh", 2.977, 2.977, 11.978], ["Al", 1.489, 1.489, 13.467], ["Rh", 2.977, 2.977, 14.963], ["Al", 1.489, 1.489, 16.45], ["Rh", 2.977, 2.977, 17.937], ["Al", 1.489, 1.489, 19.433], ["Rh", 2.977, 2.977, 20.922], ["Al", 1.489, 1.489, 22.419], ["Rh", 2.977, 2.977, 23.962], ["Al", 1.489, 1.489, 25.383]], "their_moments_muB": [0.08, 0.27, 0.0, 0.08, 0.0, 0.02, 0.0, 0.02, 0.0, 0.08, 0.0, 0.27, 0.08]}, "notes_on_the_results": {"doubts": ["It has moments in r²SCAN, unlike the bulk in these runs. r²SCAN tends to overestimate a metal's moments, so they may be too large or spurious."]}, "run_times": ["r²SCAN relaxation of a bulk crystal, in VASP, 4 runs (1 to 2 atoms): 12 to 41 s each on 16 vCPUs (AMD EPYC, Intel Xeon).", "r²SCAN bands of a bulk crystal, in VASP (2 atoms): 330 s on 16 vCPUs (AMD EPYC).", "PBEsol relaxation of a bulk crystal, in VASP, 4 runs (1 to 2 atoms): 6 to 13 s each on 16 vCPUs (AMD EPYC).", "PBEsol bands of a bulk crystal, in VASP (2 atoms): 99 s on 16 vCPUs (AMD EPYC).", "RPBE relaxation of a bulk crystal, in VASP, 4 runs (1 to 2 atoms): 6 to 17 s each on 16 vCPUs (AMD EPYC, Intel Xeon).", "RPBE bands of a bulk crystal, in VASP (2 atoms): 109 s on 16 vCPUs (AMD EPYC).", "PBEsol bands with spin–orbit coupling of a bulk crystal, in VASP (2 atoms): 433 s on 16 vCPUs (AMD EPYC).", "PBEsol relaxation of a film, in VASP, 2 runs (13 atoms): 297 to 656 s each on 16 vCPUs (Intel Xeon).", "r²SCAN relaxation of a film, in VASP, 2 runs (13 atoms): 760 to 927 s each on 16 vCPUs (AMD EPYC, Intel Xeon).", "r²SCAN single point of a film, in VASP, 3 runs (13 atoms): 617 to 1,498 s each on 16 vCPUs (Intel Xeon).", "r²SCAN relaxation of a film, in VASP, which ended unfinished (13 atoms): 1,751 s on 16 vCPUs (AMD EPYC).", "r²SCAN bands of a film, in VASP (13 atoms): 9,216 s on 16 vCPUs (AMD EPYC).", "r²SCAN single point of a bulk crystal, in VASP, 2 runs (1 to 2 atoms): 20 to 76 s each on 16 vCPUs (AMD EPYC).", "PBEsol bands of a film, in VASP (13 atoms): 1,067 s on 16 vCPUs (Intel Xeon).", "PBEsol single point of a film, in VASP (13 atoms): 508 s on 16 vCPUs (AMD EPYC).", "PBEsol single point of a bulk crystal, in VASP, 2 runs (1 to 2 atoms): 5 to 26 s each on 16 vCPUs (AMD EPYC).", "RPBE bands of a film, in VASP (13 atoms): 734 s on 16 vCPUs (Intel Xeon).", "RPBE single point of a film, in VASP (13 atoms): 425 s on 16 vCPUs (AMD EPYC).", "RPBE single point of a bulk crystal, in VASP, 2 runs (1 to 2 atoms): 26 to 37 s each on 16 vCPUs (AMD EPYC)."]}